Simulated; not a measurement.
{"formula": "RhIr2InB", "space_group": "P4/mmm", "property": "plasma frequency and Fermi velocity", "method": {"name": "r²SCAN", "program": "The DFT code and BoltzTraP2 26.3.1", "known_error": "In our tests on 28 metals, its plasma frequencies missed the measured ones by 13% in the median and were mostly too high, most of all in the magnets Fe and FeSn, at 1.7 and 2.6 times the measured."}, "notes": ["BoltzTraP2 interpolated the bands from 252 irreducible k-points. The sums over the Fermi surface are at 300 K, without spin–orbit coupling. The plasma frequency is Drude's, unscreened. All electrons are taken to have one mean free path λ, which isn't calculated. Correlations that make electrons heavier are left out."], "values": {"plasma_frequency_eV": 3.72, "rms_fermi_velocity_1e5_m_per_s": 3.8, "resistivity_times_mean_free_path_1e-16_ohm_m2": 14.0, "lowest_plasma_frequency_eV": 3.6, "highest_plasma_frequency_eV": 3.77, "resistivity_times_mean_free_path_along_best_axis_1e-16_ohm_m2": 13.9, "resistivity_times_mean_free_path_along_worst_axis_1e-16_ohm_m2": 14.2}, "structure": {"cell": {"a": 4.124, "c": 4.139}, "sites": [["Rh", "1a", 0, 0, 0], ["Ir", "2e", 0, 0.5, 0.5], ["In", "1c", 0.5, 0.5, 0], ["B", "1b", 0, 0, 0.5]], "relaxed_in": "r²SCAN", "starting_structure": "a calculated one from the Alexandria database"}, "ground_state": {"method": "r²SCAN", "program": "dft", "energy_above_hull_meV_per_atom": 78, "magnetic_order": "none"}, "notes_on_the_results": {"notes": ["The plasma frequency is 3.77 eV in the ab plane and 3.60 along c, with a root mean square of 3.72. On their own k-mesh, these sums have 0.52 states per eV and atom at the Fermi level.", "The resistivity times λ is 13.9 × 10⁻¹⁶ Ω m² in the ab plane and 14.2 along c, with a harmonic mean of 14.0."]}, "run_times": {"this_property": ["r²SCAN single point with band energies, 3 runs (5 atoms, 588 k-points): from 11 s (bands at 320 k-points) to 19 s (bands at 252 k-points) on 4 vCPUs (Intel Xeon), summing to 46 s.", "BoltzTraP2, band interpolation and Boltzmann transport, 2 runs (5 atoms, 4 bands): 4 s (112 irreducible k-points) and 4 s (252 irreducible k-points) on 4 vCPUs (AMD EPYC).", "Together these used 3.6 vCPU-minutes."]}}